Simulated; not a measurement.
{"formula": "Gd3Cu3Sb4", "space_group": "I-43d", "property": "effective masses", "method": {"name": "r²SCAN without spin–orbit coupling or phonons, as the bare bands' conductivity masses, averaged over each edge's carriers at 300 K", "program": "The DFT code and BoltzTraP2 26.3.1", "known_error": "We have no test on magnets, whose masses depend strongly on the functional."}, "notes": ["The distance to the next band is the least at one k-point, among the states within 0.1 eV of the edge.", "The masses are averaged over magnetic domains.", "A density-of-states mass is that of one band with both spins which would hold as many carriers.", "Spin–orbit coupling on its heavy atoms can change the masses markedly.", "The moments are held in their order, which a real crystal may have lost at 300 K. Another order, even of nearly the same energy, can halve or double a heavy mass.", "Coordinates of k are in the reciprocal axes of the conventional cell.", "The remaining notes are on the crystal's structure and ground state.", "r²SCAN can choose the wrong magnetic order, or give one to a crystal that really has none."], "caution": "The crystal's structure or ground state is in some doubt; see the notes after the results.", "structure": {"cell": {"a": 9.616}, "sites": [["Gd", "12a", 0.375, 0, 0.25], ["Cu", "12b", 0.875, 0, 0.25], ["Sb", "16c", 0.0784, 0.0784, 0.0784]], "relaxed_in": "r²SCAN", "starting_structure": "a calculated one from the Materials Project"}, "values": {"electron_mass_mₑ": 0.29, "electron_density_of_states_mass_mₑ": 0.23, "effective_density_of_conduction_states_at_300_K_per_cm3": 2.8e+18, "conduction_bottom_at": "Γ", "distance_to_the_next_conduction_band_of_its_spin_eV": 0.0, "distance_to_the_conduction_bottom_of_the_other_spin_eV": 0.08, "hole_mass_mₑ": 0.64, "hole_density_of_states_mass_mₑ": 1.2, "effective_density_of_valence_states_at_300_K_per_cm3": 3.2e+19, "valence_top_at": "near k = (0.19, 0, 0)", "distance_to_the_next_valence_band_of_its_spin_eV": 0.0, "distance_to_the_valence_top_of_the_other_spin_eV": 0.04}, "ground_state": {"method": "r²SCAN", "program": "dft", "energy_above_hull_meV_per_atom": 0, "magnetic_order": "ferrimagnetic", "kind_of_order_is_decided_in_this_method": false}, "notes_on_the_results": {"notes": ["The remaining notes are on the crystal's structure and ground state.", "The magnetic order is undecided, since the lowest states are too close to rank with confidence.", "The ground state's band edges weren't searched for again with spin–orbit coupling, so its gap with that may be too wide.", "In r²SCAN, a gap as narrow as this crystal's is often half the real one, or less."]}, "run_times": {"this_property": ["r²SCAN single point with band energies, 9 runs (20 atoms, 108 k-points, spin-polarised): from 35 s (bands at 1 k-point) to 4.0 min (bands at 251 k-points) on 16 vCPUs (AMD EPYC), summing to 24 min.", "BoltzTraP2, band interpolation and Boltzmann transport (20 atoms, 10 bands, 534 irreducible k-points): 8 s on 4 vCPUs (AMD EPYC).", "Together these used 6.3 vCPU-hours."]}}